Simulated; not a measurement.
{"material": "amorphous Sb₃₈Ge₂₇S₃₅", "family": "infrared chalcogenide glasses", "design": {"base": "Ge", "second": "Sb", "second_percent": 38, "third": "S", "third_percent": 35, "fourth": null, "fourth_percent": 0}, "nominal_atomic_percent": {"Ge": 27.0, "S": 35.0, "Sb": 38.0}, "method": "One cell of this glass, which learned potentials quenched from the melt and DFT then relaxed. One cell's values scatter about the glass's. The melts were cooled under a load, which was chosen to bring six trial glasses near their measured densities. So fast a quench leaves more disorder than a real glass has, and the composition may really crystallise or unmix. VASP then calculated the cells in r²SCAN+rVV10 at one k-point, without spin. A cell counts as relaxed if no force is over 0.15 eV/Å. A learned potential proposes how the ions follow a strain or a field, and directions in which it slides are pinned. That can leave one cell's modulus a fifth too high. The moduli are Voigt's averages, an upper bound. Neighbours are counted within 0.4 Å of the sum of their covalent radii but not across four-membered rings, and their means are over the atoms. The mean bond length averages each kind of bond's median. The formation energy is from the elements' crystals and molecules, whose runs had their own cutoff and k-meshes, with no correction. The electrons' responses are plain r²SCAN's. The spectrum is of independent electrons on a finer mesh, with the empty bands raised by HSE06's shift. Tauc's line is fitted where α is 100,000 to 400,000 per cm. The index is at 1550 nm, from that spectrum alone. The index leaves out the defects' absorption, below the Tauc gap or under 0.25 eV in r²SCAN. A nearly gapless cell's index can be a fifth from the others'.", "check_against_measurements": {"summary": "Against measurements on chalcogenide films and glasses, this method's mean error, and its root-mean-square error in a change, were: density 3% low and 4% (32 cases, and 1 with no value); Young's modulus 14% low and 20% (32 cases); index 7% high and 11% (18 cases); dielectric constant κ 4% high and 24% (8 cases, and 2 with no value); Tauc gap 22% low and 29% (27 cases). Over amorphous materials of all sorts, they were 1% high and 2% for 50 bond lengths, and 1% high and 13% for 53 coordination numbers. Between like materials the Tauc gap did no better than predicting no change. There were too few cases to judge dielectric constant κ. No formation energy or thermal conductivity was compared.", "properties": {"density": {"bar": "met", "least_change_taken_as_resolved": "10%"}, "Young's modulus": {"bar": "missed, with an error in a change of 20%, against a bar of 13% and 44% for predicting no change", "least_change_taken_as_resolved": "22%"}, "refractive index": {"bar": "missed, with an error in a change of 11%, against a bar of 3.5% and 22% for predicting no change", "least_change_taken_as_resolved": "13%"}, "mean bond length": {"bar": "missed, with an error in a change of 2.7% among films, against a bar of 2% and 22% for predicting no change", "least_change_taken_as_resolved": "4%"}, "mean coordination number": {"bar": "missed, with an error in a change of 13% (15% among films), against a bar of 10% and 69% for predicting no change", "least_change_taken_as_resolved": "17%"}}, "failed": {"Tauc gap, between like materials": "an error in a change of 29%, against a bar of 9% and 24% for predicting no change"}}, "atoms_in_the_cell": {"Ge": 27, "S": 35, "Sb": 38}, "density_g_per_cm3": 4.725, "youngs_modulus_gpa": 26.632, "mean_coordination": 2.88, "mean_bond_length_angstrom": 2.561, "formation_energy_ev_per_atom": -0.057, "refractive_index": 4.179, "tauc_gap_ev": 0.749, "bulk_modulus_gpa": 24.398, "shear_modulus_gpa": 10.102, "hse06_gap_between_levels_at_gamma_ev": 0.784, "failures": ["It gave no response to a field. The electrons didn't reach self-consistency."], "structure_from_the_learned_potential": {"cubic_cell_side_angstrom": 13.869, "positions_angstrom": {"Ge": [[2.626, 7.486, 13.662], [0.258, 3.397, 4.159], [9.754, 12.528, 1.322], [7.275, 4.242, 10.565], [1.024, 4.388, 0.485], [5.313, 2.063, 7.291], [0.611, 0.962, 10.84], [12.492, 4.874, 6.901], [5.079, 5.538, 4.864], [3.327, 13.625, 4.582], [1.86, 11.64, 7.499], [7.259, 8.31, 10.065], [9.242, 7.575, 11.251], [2.946, 3.84, 12.764], [9.875, 5.46, 12.37], [13.447, 9.34, 9.624], [9.093, 0.628, 4.289], [7.298, 8.971, 13.755], [1.104, 7.453, 11.721], [3.087, 11.033, 1.56], [10.586, 10.944, 4.56], [1.05, 12.658, 9.647], [4.141, 5.109, 2.492], [13.68, 10.494, 13.625], [6.582, 6.163, 9.183], [5.593, 1.14, 11.586], [2.579, 3.175, 5.056]], "S": [[7.066, 0.548, 3.272], [12.446, 12.118, 4.334], [1.894, 8.84, 10.121], [13.005, 5.242, 4.596], [12.895, 1.566, 4.544], [13.05, 8.472, 12.294], [1.536, 12.496, 5.471], [6.45, 10.672, 1.133], [4.256, 2.168, 13.626], [10.519, 0.375, 2.535], [3.794, 2.855, 3.224], [3.685, 9.82, 3.3], [2.577, 9.792, 13.586], [6.338, 13.866, 7.173], [2.309, 6.113, 3.479], [5.37, 3.078, 10.349], [4.279, 12.801, 0.875], [5.224, 7.664, 5.712], [10.986, 1.554, 7.61], [12.738, 9.505, 1.651], [0.259, 2.841, 1.945], [13.178, 11.507, 10.385], [3.965, 0.323, 10.198], [1.177, 12.095, 2.044], [8.792, 3.193, 9.269], [13.15, 4.24, 12.952], [11.434, 12.438, 13.645], [3.461, 4.789, 6.329], [9.553, 10.643, 2.556], [12.243, 1.04, 10.992], [0.279, 3.253, 7.487], [0.238, 10.042, 7.264], [1.326, 13.678, 12.77], [3.164, 1.365, 6.337], [0.144, 6.456, 7.89]], "Sb": [[4.594, 6.008, 12.487], [2.604, 0.736, 1.048], [8.87, 12.415, 5.955], [3.033, 12.261, 11.37], [8.075, 0.225, 10.02], [11.116, 8.544, 5.543], [0.83, 6.743, 1.654], [10.554, 6.913, 9.079], [5.853, 9.83, 11.671], [7.839, 3.97, 13.129], [10.381, 13.154, 8.345], [3.57, 8.121, 7.618], [0.044, 5.141, 10.774], [7.896, 9.915, 8.032], [5.412, 12.151, 5.616], [6.871, 2.902, 2.543], [11.03, 6.765, 0.566], [3.978, 5.892, 9.504], [4.36, 10.894, 8.026], [9.944, 9.205, 13.232], [1.03, 7.883, 6.166], [10.795, 9.699, 8.135], [6.89, 3.55, 5.34], [8.241, 8.158, 5.723], [6.217, 9.448, 3.298], [7.506, 13.158, 0.028], [10.987, 4.174, 10.18], [9.671, 3.628, 2.254], [9.789, 3.097, 5.101], [9.136, 6.423, 2.704], [8.216, 11.585, 11.558], [11.835, 1.022, 13.42], [6.554, 7.033, 1.574], [9.054, 1.369, 12.578], [0.121, 10.405, 3.556], [2.093, 3.158, 10.279], [13.293, 1.05, 6.917], [8.503, 5.801, 7.328]]}}, "structure_relaxed_by_dft": {"cubic_cell_side_angstrom": 13.941, "positions_angstrom": {"Ge": [[2.719, 7.557, 13.771], [0.232, 3.427, 4.137], [9.86, 12.597, 1.349], [7.358, 4.09, 10.603], [1.118, 4.395, 0.455], [5.231, 2.112, 7.334], [0.762, 1.193, 10.821], [12.544, 4.968, 6.916], [5.023, 5.61, 4.841], [3.145, 13.782, 4.59], [1.759, 11.692, 7.609], [7.309, 8.268, 10.163], [9.287, 7.519, 11.369], [3.12, 3.915, 12.87], [9.944, 5.36, 12.454], [13.472, 9.418, 9.738], [8.976, 0.558, 4.304], [7.332, 9.011, 13.903], [1.233, 7.64, 11.803], [3.144, 11.176, 1.643], [10.59, 10.932, 4.571], [0.901, 12.799, 9.704], [4.016, 5.256, 2.497], [13.878, 10.461, 13.853], [6.562, 6.083, 9.321], [5.59, 0.813, 11.461], [2.544, 3.293, 5.064]], "S": [[6.996, 0.562, 3.182], [12.429, 12.169, 4.457], [1.855, 9.13, 10.242], [12.921, 5.203, 4.572], [13.134, 1.487, 4.545], [13.254, 8.419, 12.678], [1.412, 12.619, 5.596], [6.512, 10.779, 1.166], [4.332, 2.064, 13.516], [10.511, 0.382, 2.621], [3.715, 2.971, 3.182], [3.764, 9.984, 3.394], [2.711, 9.879, 13.761], [6.307, 0.056, 7.1], [2.184, 6.319, 3.502], [5.573, 2.772, 10.242], [4.33, 12.917, 0.873], [5.226, 7.809, 5.518], [11.016, 1.372, 7.499], [13.012, 9.477, 1.87], [0.193, 2.899, 1.899], [13.083, 11.6, 10.405], [3.9, 0.146, 10.058], [1.222, 12.221, 2.121], [9.024, 3.148, 9.337], [13.392, 4.338, 12.876], [11.589, 12.516, 13.803], [3.439, 4.916, 6.354], [9.688, 10.643, 2.491], [12.351, 1.048, 11.018], [0.213, 3.338, 7.513], [0.081, 10.128, 7.41], [1.306, 13.736, 12.807], [3.065, 1.468, 6.345], [0.211, 6.535, 7.832]], "Sb": [[4.831, 6.003, 12.952], [2.609, 0.755, 0.869], [8.766, 12.355, 5.931], [2.928, 12.275, 11.394], [8.182, 13.901, 9.976], [11.092, 8.472, 5.501], [0.798, 6.798, 1.553], [10.603, 6.864, 9.185], [5.943, 9.894, 11.741], [7.916, 3.791, 13.17], [10.467, 13.023, 8.245], [3.555, 8.136, 7.329], [0.217, 5.382, 10.748], [7.866, 9.87, 8.072], [5.249, 12.327, 5.572], [6.841, 2.957, 2.539], [11.1, 6.687, 0.602], [4.02, 6.356, 10.095], [4.314, 10.865, 7.902], [10.039, 9.122, 13.361], [0.84, 8.072, 6.062], [10.821, 9.593, 8.16], [6.816, 3.588, 5.358], [8.22, 8.068, 5.786], [6.322, 9.651, 3.382], [7.629, 13.215, 0.017], [11.141, 4.075, 10.276], [9.671, 3.637, 2.323], [9.67, 3.04, 5.183], [9.225, 6.466, 2.765], [8.394, 11.54, 11.706], [11.915, 1.023, 13.426], [6.594, 7.162, 1.797], [9.158, 1.246, 12.509], [0.229, 10.608, 3.745], [2.571, 3.787, 10.213], [13.423, 1.081, 6.961], [8.465, 5.738, 7.421]]}}, "run_times": ["melt and quench on a learned NEP in LAMMPS, and an anneal on PET-MAD-S 1.6, 6 runs (100 atoms): 1,308 to 1,355 s each on 4 vCPUs (AMD EPYC).", "r²SCAN+rVV10 relaxation in VASP, 6 runs (100 atoms): 453 to 1,876 s each on 16 vCPUs (AMD EPYC, Intel Xeon).", "r²SCAN response to a field in VASP, with no result, 2 runs: 6,551 to 7,106 s each on 16 vCPUs (AMD EPYC).", "r²SCAN+rVV10 elastic constants in VASP, 6 runs (100 atoms): 709 to 1,094 s each on 16 vCPUs (AMD EPYC, Intel Xeon).", "HSE06 levels in VASP, 4 runs (100 atoms): 183 to 285 s each on 16 vCPUs (AMD EPYC, Intel Xeon).", "r²SCAN optical spectrum in VASP, 4 runs (100 atoms): 554 to 736 s each on 16 vCPUs (AMD EPYC, Intel Xeon).", "r²SCAN response to a field in VASP, 2 runs (100 atoms): 1,462 to 1,854 s each on 16 vCPUs (Intel Xeon).", "r²SCAN+rVV10 force constants in VASP, 2 runs (100 atoms): 457 to 577 s each on 16 vCPUs (AMD EPYC)."]}